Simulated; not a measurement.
{"formula": "MnIn6Cl8", "space_group": "R-3", "property": "refractive index and optical absorption", "method": {"name": "r²SCAN+U+rVV10 by independent particles, moved to HSE06's gap, without excitons, local fields, phonons or spin–orbit coupling", "program": "dft", "known_error": "We have no test on magnets, and in our tests on 54 other crystals with direct gaps over 1.2 eV, it missed the refractive index measured below the gap by 3% on average."}, "notes": ["In a magnet one shift for all transitions is crude, and those within an ion's own shell, which colour many such crystals, are missing.", "Spin–orbit coupling, which is left out, may change the gap and this spectrum.", "The onsets share the error of HSE06's gap. We have no test on such magnets, and in our tests on 44 magnetic insulators of 3d metals HSE06 missed the measured gap by 0.7 eV on average.", "The remaining notes are on the crystal's structure and ground state.", "In our tests on five chlorides and bromides, the gap in r²SCAN with a U was up to 1.5 eV too narrow.", "r²SCAN+U+rVV10 can choose the wrong magnetic order, or give one to a crystal that really has none."], "caution": "The crystal's structure or ground state is in some doubt; see the notes after the results.", "structure": {"cell": {"a": 9.311, "c": 17.229}, "sites": [["Mn", "3a", 0, 0, 0], ["In", "18f", 0.0103, 0.4039, 0.9124], ["Cl", "6c", 0, 0, 0.2769], ["Cl", "18f", 0.0352, 0.7959, 0.9175]], "relaxed_in": "r²SCAN+U+rVV10 (U = 1.7 eV on Mn)", "starting_structure": "a calculated one from the Alexandria database"}, "values": {"refractive_index_at_long_wavelengths": 2.24, "electronic_permittivity": 5.04, "refractive_index_at_589_nm": 2.42, "refractive_index_at_589_nm_by_polarisation": {"across c": 2.37, "along c": 2.52}, "birefringence_at_long_wavelengths": 0.076, "birefringence_at_589_nm": 0.145, "abbe_number": 8.2, "onset_of_direct_absorption_at_1_per_μm_eV": 3.14, "onset_above_band_gap_eV": 0.02, "onset_of_direct_absorption_at_10_per_μm_eV": 3.18, "direct_absorption_at_589_nm_per_μm": 0, "efficiency_of_an_ideal_solar_cell_0.5_μm_thick_by_direct_absorption_percent": 3.1}, "ground_state": {"method": "r²SCAN+U+rVV10", "program": "dft", "energy_above_hull_meV_per_atom": 28, "magnetic_order": "antiferromagnetic"}, "notes_on_the_results": {"notes": ["Every transition is moved up by 0.40 eV, which makes the least direct gap 3.14 eV, as in HSE06. That is also its band gap, to within 0.02 eV.", "The transition across r²SCAN+U+rVV10's least direct gap is allowed: its Kane energy 2|p|²/m is 1.20 eV, as a mean over polarisations (0.27 across c and 3.1 along c).", "Up to 10 eV, the mean ε₂, smoothed by 0.1 eV, has peaks of 6.8 at 3.9 eV and 7.0 at 5.7 eV.", "Sunlight (AM1.5G) offers 1.3 mA/cm² above the band gap of 3.12 eV, of which a film 500 nm thick on a mirror, with no reflection at its front, absorbs 1.2. With only the radiative loss of a perfect absorber with that gap, a film's efficiency would be 3.1%.", "The remaining notes are on the crystal's structure and ground state.", "The crystal's relaxation moved far from the starting structure.", "The spins lie 7.9 Å or more apart and hardly couple, so they would be paramagnetic at all but the lowest temperatures."]}, "run_times": {"this_property": ["HSE06 single point with band energies (30 atoms, 16 k-points, bands at 5 k-points, spin-polarised): 3.2 min on 32 vCPUs (Intel Xeon).", "PBEsol+U single point (30 atoms, 4 k-points, spin-polarised): 7 s on 4 vCPUs (AMD EPYC).", "HSE06 single point (30 atoms, 16 k-points, spin-polarised): 57 s on 32 vCPUs (Intel Xeon).", "r²SCAN+U+rVV10 single point with independent-particle optics (30 atoms, 4×4×4 k-mesh, 311 bands, k·p interpolation between the k-points, spin-polarised): 4.1 min on 16 vCPUs (Intel Xeon).", "r²SCAN+U+rVV10 single point with independent-particle optics (30 atoms, 4×4×4 k-mesh, 1 k-point for the optics, 74 empty bands, spin-polarised): 1.8 min on 16 vCPUs (Intel Xeon).", "Together these used 3.8 vCPU-hours."]}}